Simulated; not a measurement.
{"molecule": "NiI", "what": "How nickel monoiodide ionises, takes up an electron and breaks into ions, in the gas", "formula": "INi", "about": "Each species is calculated as one molecule in vacuum, in its lowest form found. Molecules are chosen to fill series, and some have never been made.", "series": ["The ions of MI, in the gas", "The ions of NiX, in the gas", "Ions by the loss of I from MI, in the gas", "Ions by the loss of X from NiX, in the gas"], "method": {"program": "PySCF 2.15.1, with density fitting. Our own code converges most of its orbitals, by direct minimisation, moves the atoms, and does some of its sums in a faster order.", "structures": "Relaxed in ωB97X-D3(BJ) and def2-TZVP (def2-SVP on C and H past 12 atoms), with core potentials beyond Kr, and with diffuse s and p functions for an anion. Differences of its forces gave the harmonic vibrations. Hirshfeld's charges and spins rest on spherical, spin-restricted Hartree–Fock atoms in their ground configurations, with fractional fillings.", "search": "A neutral's shapes, conformers and spins were searched with the learned potential OrbMol-v2, and then with DFT. Each ion was relaxed in its likely spins, first in def2-SVP, from the neutral's structure, from forms that the potential proposed and, with up to 8 atoms, from stretched and bent ones. It's the lowest form that any start reached, even if its bonds changed. Other isomers weren't searched for, and may lie lower.", "energies": "Differences of single points on those structures, with all electrons and scalar relativity (X2C), in x2c-TZVPPall with diffuse s, p and d functions (on H, x2c-TZVPall with a diffuse s). Each electronic state is the lowest found in ωB97X-D3(BJ), and the other methods start from it. Open shells are unrestricted, and so is a singlet where that was found to lower it. The main method is ωB97M-V, whose VV10 term is added after convergence, and B2GP-PLYP is a double hybrid. Each species has the spin that is lowest in ωB97M-V, unless all three other functionals put another lower. PBE0, and r²SCAN more so, tend to spread a hole or an extra electron too widely, which makes such ions too stable. An anion counts only if it holds its electron, in ωB97M-V and at its own structure, since the energy of one that doesn't depends on the basis.", "CCSD(T)": "On BHandHLYP's determinant of the same state, in x2c-QZVPPall with diffuse s to f functions (on H, x2c-TZVPPall with diffuse s and p). The empty orbitals are cut to the natural ones with fillings over about 10⁻⁴, and MP2 adds the rest. The valence is correlated, with the outer core of groups 1 to 12 and the filled d shell of groups 13 and 14. It isn't extrapolated to a complete basis.", "shared_terms": "Every method's value includes the same spin–orbit shift, from two-component X2C with Boettger's screening, in a split-valence basis, with 30% exact and 70% non-collinear Slater exchange, whose spin part is scaled where a transition metal's spin would otherwise change. In tests that scaling itself lowered a state by up to 0.14 eV (2% of an ionisation energy), and which states had it isn't recorded. The shift can also miss much of a degenerate level's lowering, which matters most in small radicals of heavy metals. Adiabatic values and thresholds are for 0 K, with the same unscaled zero-point energies. Vertical ones have none. An affinity is positive where the anion lies below the neutral.", "neutrals_whose_search_was_refined_in_PBE0-D3(BJ)_in_dft": ["NiI"]}, "checks_against_measurements": ["On 24 measured vertical ionisation energies of transition metals' compounds (d⁰ and d¹⁰ halides and oxides, metallocenes and two carbonyls), ωB97M-V is off by a mean of 0.22 eV (2.3%), which passes the limit of 5% that was set beforehand, as do its trends. It had no case like this one, so this counts as unchecked.", "On 23 measured adiabatic ionisation energies of transition metals' compounds (small oxides, carbonyls, Cp compounds and three monofluorides), ωB97M-V is off by a mean of 0.22 eV (2.9%), which passes the limit of 5% that was set beforehand, as do its trends. It had no case like this one, so this counts as unchecked.", "On 36 measured adiabatic electron affinities of transition metals' compounds (mostly oxides and carbonyls, with only two halides), ωB97M-V is off by a mean of 0.20 eV (9.8%), which passes the limit of 12% that was set beforehand, as do its trends. It had no case like this one, so this counts as unchecked.", "On 14 measured vertical detachment energies (two thirds of them of metal halides' closed-shell anions), ωB97M-V is off by a mean of 0.13 eV (2.7%), but that is too few to judge. It gave no value for 1 more. Its mean signed error is -2.0%, and its largest is 0.22 eV. Its differences between related molecules are 17% off, and 5 of the 5 that are clearly not zero have the right sign. The other methods' mean errors are PBE0-D3(BJ) 11.1% on 14, r²SCAN-D4 15.0% on 14, B2GP-PLYP-D3(BJ) 5.4% on 14, CCSD(T) 1.2% on 14.", "On 16 measured thresholds of dissociative ionisation (of halomethanes, three hydrides and three carbonyls), ωB97M-V is off by a mean of 0.25 eV (2.1%), which passes the limit of 3% that was set beforehand, as do its trends. It had no case like this one, so this counts as unchecked.", "Vertical affinities and the other thresholds have no check of their own."], "check_of_the_search": "120 of these molecules, of up to 25 atoms, were drawn at random and calculated again from other starts, with twice the search. Of 63 main-group ones, 59 kept their ionisation energies and adiabatic affinity within 0.05 eV (about 0.5% of an ionisation energy), and in 1 a value changed by over 0.2 eV or only one search found the ion. Of 57 with a transition metal, 54 kept their ionisation energies and adiabatic affinity within 0.05 eV (about 0.5% of an ionisation energy), and in none a value changed by over 0.2 eV or only one search found the ion.", "check_in_a_second_code": "Psi4 1.11 repeated ωB97M-V's single points for 56 small molecules drawn at random, from its own first guess and with no search for the electronic state. Of 99 adiabatic ionisation energies and affinities, 88 agree within 0.02 eV (about 0.2% of an ionisation energy, or 1% of an affinity), and 9 differ by over 0.1 eV. In 8 of those Psi4's total energies are the higher, as they would be if it stopped in a higher state. The median difference is 0.3 meV. ", "doubts": ["ωB97X-D3(BJ)'s bonds from iodine to heavy atoms are often 1 to 2% shorter than PBE0-D3(BJ)'s, and probably too short and stiff. We estimate that this lowers every method's vertical affinity and detachment energy by about 0.05 eV for each iodine, and by up to 0.3 eV (10 to 17%) in SnI4.", "Some of these results are doubtful; see the notes after them."], "ionisation": {"vertical_ionisation_energy": {"eV": {"ωB97M-V": 8.59, "PBE0-D3(BJ)": 8.43, "r²SCAN-D4": 8.12, "B2GP-PLYP-D3(BJ)": 9.28, "CCSD(T)": 8.66}, "agreement": "They agree on its sign, and span 1.16 eV (14% of ωB97M-V's).", "of_which_eV": {"spin–orbit": -0.17}}, "adiabatic_ionisation_energy": {"eV": {"ωB97M-V": 8.59, "PBE0-D3(BJ)": 8.43, "r²SCAN-D4": 8.12, "B2GP-PLYP-D3(BJ)": 9.28, "CCSD(T)": 8.66}, "agreement": "They agree on its sign, and span 1.16 eV (14% of ωB97M-V's).", "of_which_eV": {"zero-point": 0.0, "spin–orbit": -0.17}}, "the_ion's_relaxation_from_the_neutral's_structure_in_ωB97M-V_eV": 0.0, "the_orbital_that_is_emptied_in_ωB97M-V": {"percent_on": {"I 5p": 67, "Ni 3d": 32}, "rms_radius_Å": 1.7, "without_that_electron_it_is_a": "triplet"}}, "attachment": {"vertical_electron_affinity": {"eV": {"ωB97M-V": 1.27, "PBE0-D3(BJ)": 1.36, "r²SCAN-D4": 1.58, "B2GP-PLYP-D3(BJ)": 1.32, "CCSD(T)": 1.39}, "agreement": "They agree on its sign, and span 0.31 eV (24% of ωB97M-V's).", "of_which_eV": {"spin–orbit": -0.03}}, "adiabatic_electron_affinity": {"eV": {"ωB97M-V": 1.36, "PBE0-D3(BJ)": 1.44, "r²SCAN-D4": 1.65, "B2GP-PLYP-D3(BJ)": 0.5, "CCSD(T)": 1.36}, "agreement": "They agree on its sign, and span 1.15 eV (85% of ωB97M-V's).", "of_which_eV": {"zero-point": 0.01, "spin–orbit": -0.03}}, "anion's_vertical_detachment_energy": {"eV": {"ωB97M-V": 1.47, "PBE0-D3(BJ)": 1.55, "r²SCAN-D4": 1.78, "B2GP-PLYP-D3(BJ)": 0.61, "CCSD(T)": 1.48}, "agreement": "They agree on its sign, and span 1.17 eV (80% of ωB97M-V's).", "of_which_eV": {"spin–orbit": -0.04}}, "the_ion's_relaxation_from_the_neutral's_structure_in_ωB97M-V_eV": -0.09, "the_extra_electron's_orbital_in_the_relaxed_anion_in_ωB97M-V": {"percent_on": {"Ni 4s": 64, "I 5p": 16, "beyond the free atoms' filled and partly filled shells": 15}, "rms_radius_Å": 2.3, "without_that_electron_it_is_a": "doublet"}}, "breaking": {"a_threshold_is": "The least energy that an electron has to bring, for two parts at rest in their lowest forms. An ion can appear later than that, since no barrier or rate of breaking is calculated, and attachment happens only at the molecule's resonances, which aren't calculated either. A negative threshold means that the step gives out energy. To break a bond into neutrals or an ion pair, an electron usually has to excite the molecule first, which can take several eV more than the energy given. Only the breaks that are listed were calculated, and another, such as one within a ligand or the loss of H2 or HX, may need less.", "breaks": [{"parts": [{"species": "Ni", "name": "nickel atom", "spins": {"Ni": "triplet", "Ni⁺": "doublet", "Ni⁻": "doublet"}, "in_ωB97M-V_eV": {"adiabatic ionisation energy": 7.5, "adiabatic electron affinity": 1.06}}, {"species": "I", "name": "iodine atom", "spins": {"I": "doublet", "I⁺": "triplet", "I⁻": "singlet"}, "in_ωB97M-V_eV": {"adiabatic ionisation energy": 10.32, "adiabatic electron affinity": 2.92}}], "thresholds": [{"bond dissociation energy at 0 K": "NiI → Ni + I", "eV": {"ωB97M-V": 2.95, "PBE0-D3(BJ)": 2.85, "r²SCAN-D4": 2.81, "B2GP-PLYP-D3(BJ)": 2.91, "CCSD(T)": 2.88}, "agreement": "They agree on its sign, and span 0.14 eV (5% of ωB97M-V's).", "of_which_eV": {"zero-point": -0.02, "spin–orbit": -0.26}}, {"dissociative ionisation": "e⁻ + NiI → Ni⁺ + I + 2 e⁻", "eV": {"ωB97M-V": 10.46, "PBE0-D3(BJ)": 10.68, "r²SCAN-D4": 11.09, "B2GP-PLYP-D3(BJ)": 10.56, "CCSD(T)": 10.47}, "agreement": "They agree on its sign, and span 0.63 eV (6% of ωB97M-V's).", "of_which_eV": {"zero-point": -0.02, "spin–orbit": -0.28}, "dissociation_energy_of_NiI⁺_into_these_in_ωB97M-V_eV": 1.87}, {"dissociative ionisation": "e⁻ + NiI → Ni + I⁺ + 2 e⁻", "eV": {"ωB97M-V": 13.28, "PBE0-D3(BJ)": 13.21, "r²SCAN-D4": 13.19, "B2GP-PLYP-D3(BJ)": 13.18, "CCSD(T)": 13.13}, "agreement": "They agree on its sign, and span 0.15 eV (1% of ωB97M-V's).", "of_which_eV": {"zero-point": -0.02, "spin–orbit": -0.47}, "dissociation_energy_of_NiI⁺_into_these_in_ωB97M-V_eV": 4.69}, {"dissociative attachment": "e⁻ + NiI → Ni⁻ + I", "eV": {"ωB97M-V": 1.89, "PBE0-D3(BJ)": 1.85, "r²SCAN-D4": 1.83, "B2GP-PLYP-D3(BJ)": 1.92, "CCSD(T)": 1.7}, "agreement": "They agree on its sign, and span 0.22 eV (12% of ωB97M-V's).", "of_which_eV": {"zero-point": -0.02, "spin–orbit": -0.27}, "dissociation_energy_of_NiI⁻_into_these_in_ωB97M-V_eV": 3.25}, {"dissociative attachment": "e⁻ + NiI → Ni + I⁻", "eV": {"ωB97M-V": 0.03, "PBE0-D3(BJ)": -0.12, "r²SCAN-D4": -0.19, "B2GP-PLYP-D3(BJ)": 0.0, "CCSD(T)": -0.06}, "agreement": "They leave its sign open, as one is within 0.05 eV of zero, and span 0.22 eV.", "of_which_eV": {"zero-point": -0.02, "spin–orbit": 0.05}, "dissociation_energy_of_NiI⁻_into_these_in_ωB97M-V_eV": 1.38}, {"ion pair": "e⁻ + NiI → Ni⁺ + I⁻ + e⁻", "eV": {"ωB97M-V": 7.53, "PBE0-D3(BJ)": 7.71, "r²SCAN-D4": 8.09, "B2GP-PLYP-D3(BJ)": 7.65, "CCSD(T)": 7.53}, "agreement": "They agree on its sign, and span 0.56 eV (7% of ωB97M-V's).", "of_which_eV": {"zero-point": -0.02, "spin–orbit": 0.03}}]}], "notes": ["In ωB97M-V the lowest dissociative ionisation here is e⁻ + NiI → Ni⁺ + I + 2 e⁻, at 10.46 eV. It's the lowest in the other methods too.", "In ωB97M-V the lowest dissociative attachment here is e⁻ + NiI → Ni + I⁻, at 0.03 eV. It's the lowest in the other methods too."]}, "structures": [{"species": "NiI", "spin": "doublet", "⟨S²⟩_in_ωB97M-V": 0.76, "in_ωB97X-D3(BJ)": {"parts": [{"part": "Ni", "count": 1, "Hirshfeld_charge_e": 0.27, "Hirshfeld_spin": 1.01}, {"part": "I", "count": 1, "distances_Å": {"Ni–I": 2.369}, "Hirshfeld_charge_e": -0.27, "Hirshfeld_spin": -0.01}], "zero_point_energy_eV": 0.017, "harmonic_wavenumbers_cm⁻¹": "277", "atoms_Å": "Ni 0.000 0.000 0.000; I -2.335 -0.144 -0.372"}}, {"species": "NiI⁺", "spin": "triplet", "⟨S²⟩_in_ωB97M-V": 2.01, "spins_relaxed": ["singlet", "triplet", "quintet"], "electronic_energies_of_other_low_spins_over_this_one_eV": {"singlet": {"ωB97M-V": 0.21, "PBE0-D3(BJ)": 0.31, "r²SCAN-D4": 0.55, "B2GP-PLYP-D3(BJ)": -0.43, "note": "This is a mixture of spins (⟨S²⟩ is 1.01 in ωB97M-V), so the pure singlet's gap may differ much. It's probably about twice as large."}}, "starts_relaxed": {"by DFT": 9}, "in_ωB97X-D3(BJ)": {"parts": [{"part": "Ni", "count": 1, "Hirshfeld_charge_e": 0.65, "Hirshfeld_spin": 1.28}, {"part": "I", "count": 1, "distances_Å": {"Ni–I": 2.366}, "Hirshfeld_charge_e": 0.35, "Hirshfeld_spin": 0.72}], "zero_point_energy_eV": 0.016, "harmonic_wavenumbers_cm⁻¹": "266", "atoms_Å": "Ni 0.000 0.000 0.000; I -2.331 -0.100 -0.389"}}, {"species": "NiI⁻", "spin": "triplet", "⟨S²⟩_in_ωB97M-V": 2.01, "spins_relaxed": ["singlet", "triplet"], "electronic_energies_of_other_low_spins_over_this_one_eV": {"singlet": {"ωB97M-V": 0.17, "PBE0-D3(BJ)": 0.15, "r²SCAN-D4": 0.26, "B2GP-PLYP-D3(BJ)": -0.68, "note": "This is a mixture of spins (⟨S²⟩ is 0.96 in ωB97M-V), so the pure singlet's gap may differ much. It's probably about twice as large."}}, "starts_relaxed": {"by DFT": 8}, "in_ωB97X-D3(BJ)": {"parts": [{"part": "Ni", "count": 1, "Hirshfeld_charge_e": -0.46, "Hirshfeld_spin": 1.91}, {"part": "I", "count": 1, "distances_Å": {"Ni–I": 2.527}, "Hirshfeld_charge_e": -0.54, "Hirshfeld_spin": 0.1}], "zero_point_energy_eV": 0.011, "harmonic_wavenumbers_cm⁻¹": "179", "atoms_Å": "Ni 0.000 0.000 0.000; I -2.497 -0.097 -0.380"}}], "notes_on_the_results": {"doubts": ["The double hybrid lies 0.86 eV outside the other functionals' range for the adiabatic electron affinity (and over 0.6 eV for the adiabatic ionisation energy, the vertical ionisation energy and the anion's vertical detachment energy). Either side may be wrong, as where one determinant describes a species badly.", "The spin–orbit shift, which is only rough for a transition metal's ions, is 0.47 eV for e⁻ + NiI → Ni + I⁺ + 2 e⁻ (and over 0.1 eV for the adiabatic ionisation energy, the vertical ionisation energy and 3 more thresholds).", "The methods disagree on the spin of NiI⁺: the singlet is lower in B2GP-PLYP-D3(BJ), by up to 0.43 eV. The relaxed NiI⁺ is taken as the triplet in every method.", "In B2GP-PLYP-D3(BJ), NiI⁺ slid away from the electronic state that it started in.", "The methods disagree on the spin of NiI⁻: the singlet is lower in B2GP-PLYP-D3(BJ), by up to 0.68 eV. The relaxed NiI⁻ is taken as the triplet in every method.", "In B2GP-PLYP-D3(BJ), NiI⁻ slid away from the electronic state that it started in.", "In r²SCAN-D4, Ni slid away from the electronic state that it started in.", "In B2GP-PLYP-D3(BJ), NiI⁺ at the neutral's structure slid away from the electronic state that it started in.", "In B2GP-PLYP-D3(BJ) the vertical affinity is above the adiabatic one, by up to 0.83 eV in electronic energy, which a method's own lowest structures and states couldn't give. These are single points on ωB97X-D3(BJ)'s, so at least one of the two values is poor there."]}, "run_times": ["ωB97X-D3(BJ) relaxations of a neutral species, with its vibrations, and its single points in four functionals and with spin–orbit coupling, and its ions at that structure, its Hartree–Fock orbitals and its dipole in small fields, in PySCF, 3 runs (1 to 2 atoms): 43 to 372 s each on 4 vCPUs (AMD EPYC, Intel Xeon).", "CCSD(T) in a quadruple-zeta basis, in PySCF, 3 runs (2 atoms): 130 to 298 s each on 8 vCPUs (AMD EPYC).", "ωB97X-D3(BJ) relaxations of a cation, with its vibrations, and its single points in four functionals and with spin–orbit coupling, in PySCF, 3 runs (1 to 2 atoms): 45 to 333 s each on 4 vCPUs (AMD EPYC, Intel Xeon).", "ωB97X-D3(BJ) relaxations of an anion, with its vibrations, and its single points in four functionals and with spin–orbit coupling, in PySCF, 3 runs (1 to 2 atoms): 39 to 354 s each on 4 vCPUs (AMD EPYC, Intel Xeon).", "CCSD(T) in a quadruple-zeta basis, in PySCF, 6 runs (1 atoms): 11 to 70 s each on 4 vCPUs (AMD EPYC)."]}